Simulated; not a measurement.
{"formula": "CaCuScSe3", "space_group": "P2_1/m", "property": "Seebeck coefficient against doping and temperature", "of": {"carriers": "electrons"}, "method": {"name": "Boltzmann equation at a constant relaxation time, on HSE06's bands with spin–orbit coupling, as our own script fitted them to its levels and r²SCAN's", "program": "The DFT code and BoltzTraP2 26.3.1", "known_error": "In our tests on 16 doped crystals with gaps under 1 eV in r²SCAN, it missed 66 measured coefficients by 20 μV/K in the median, and nine in ten by under 70. Our checks add no k-points between the lines that a note describes, so a value can occasionally be off by several times what they show, above all where many bands cross near an edge, as in a supercell."}, "notes": ["Each mass is that of one parabolic band with as many electrons and the same conductivity or Seebeck coefficient.", "While one sign of carrier conducts, the coefficient depends on how the relaxation time changes with energy, and not on its length. The second set of values has scattering in proportion to the density of states, which in doped crystals missed measurements by more, nearly always falling short, and sometimes had the wrong sign.", "The highest power factor is sought among the dopings of 10¹⁷ to 10²¹ per cm³ that give the coefficient the carriers' own sign, and leave the Fermi level within 0.5 eV of the gap.", "Doping only moves the Fermi level in the static crystal's bands, which is crude at 10²¹ per cm³. Phonon drag and polarons are left out, and whether the crystal can be so doped or so heated isn't calculated.", "The remaining notes are on the crystal's structure and ground state.", "r²SCAN puts Cu's and Ag's filled d levels too high, so such a compound's gap is typically 0.6 to 1.1 eV too narrow, and can close."], "caution": "Some of these results are doubtful; see the notes after them.", "structure": {"cell": {"a": 7.959, "b": 3.889, "c": 8.827, "beta": 103.99}, "sites": [["Ca", "2e", 0.1953, 0.25, 0.2491], ["Cu", "2e", 0.0807, 0.25, 0.5837], ["Sc", "2e", 0.6757, 0.25, 0.1671], ["Se", "2e", 0.0969, 0.25, 0.8627], ["Se", "2e", 0.5664, 0.25, 0.8448], ["Se", "2e", 0.7554, 0.25, 0.4798]], "relaxed_in": "r²SCAN", "starting_structure": "a calculated one from the Alexandria database"}, "values": {"net_doping_per_cm3": [1e+18, 1e+19, 1e+20, 1e+21], "seebeck_coefficient_microvolt_per_K": {"300 K": [-488, -291, -104, -18], "600 K": [-553, -355, -160, -35], "900 K": [-585, -392, -196, -51]}, "seebeck_coefficient_with_scattering_by_density_of_states_microvolt_per_K": {"300 K": [-461, -268, -98, 17], "600 K": [-539, -341, -149, 11], "900 K": [-572, -376, -180, 1]}, "seebeck_coefficient_by_axis_microvolt_per_K": {"best conducting": {"300 K": [-488, -291, -105, -21], "600 K": [-554, -356, -161, -41], "900 K": [-584, -394, -198, -60]}, "second": {"300 K": [-488, -292, -105, -14], "600 K": [-553, -355, -159, -26], "900 K": [-587, -390, -192, -36]}, "third": {"300 K": [null, null, null, null], "600 K": [null, null, null, null], "900 K": [null, null, null, null]}}, "conductivity_over_relaxation_time_1e18_per_ohm_m_s": {"300 K": [0.055, 0.54, 5.3, 38], "600 K": [0.052, 0.52, 5.1, 38], "900 K": [0.05, 0.5, 4.8, 37]}, "conductivity_over_relaxation_time_by_axis_1e18_per_ohm_m_s": {"best conducting": {"300 K": [0.091, 0.91, 8.8, 69], "600 K": [0.087, 0.87, 8.5, 69], "900 K": [0.085, 0.84, 8.2, 68]}, "second": {"300 K": [0.071, 0.71, 6.9, 45], "600 K": [0.068, 0.68, 6.6, 44], "900 K": [0.065, 0.65, 6.3, 42]}, "third": {"300 K": [null, null, null, null], "600 K": [null, null, null, null], "900 K": [null, null, null, null]}}, "undoped_seebeck_coefficient_microvolt_per_K": {"600 K": -227, "900 K": -181}, "undoped_seebeck_coefficient_with_scattering_by_density_of_states_microvolt_per_K": {"600 K": -630, "900 K": -480}, "undoped_seebeck_coefficient_by_axis_microvolt_per_K": {"best conducting": {"600 K": 41, "900 K": 7}, "second": {"600 K": -950, "900 K": -691}, "third": {"600 K": 852, "900 K": 695}}, "undoped_conductivity_over_relaxation_time_1e18_per_ohm_m_s": {"600 K": 6.8e-05, "900 K": 0.0055}, "undoped_conductivity_over_relaxation_time_by_axis_1e18_per_ohm_m_s": {"best conducting": {"600 K": 0.00014, "900 K": 0.011}, "second": {"600 K": 5.9e-05, "900 K": 0.0048}, "third": {"600 K": 5.1e-06, "900 K": 0.00038}}, "undoped_carriers_of_each_sign_per_cm3": {"600 K": 790000000000000.0, "900 K": 6.9e+16}, "fermi_level_above_the_conduction_band_bottom_eV": {"300 K": [-0.08, -0.02, 0.07, 0.5], "600 K": [-0.22, -0.09, 0.05, 0.48], "900 K": [-0.37, -0.19, 0.02, 0.47]}, "conductivity_mass_in_electron_masses": {"300 K": [0.52, 0.52, 0.54, 0.74], "600 K": [0.54, 0.54, 0.56, 0.75], "900 K": [0.57, 0.57, 0.58, 0.77]}, "seebeck_mass_in_electron_masses": {"300 K": [0.96, 0.95, 0.82, 0.6], "600 K": [0.79, 0.79, 0.72, 0.59], "900 K": [0.71, 0.7, 0.66, 0.58]}, "highest_power_factor_over_relaxation_time_1e10_W_per_m_K2_s": {"300 K": 6.7, "600 K": 13, "900 K": 19}, "doping_at_that_power_factor_per_cm3": {"300 K": 5e+19, "600 K": 9e+19, "900 K": 1e+20}, "seebeck_coefficient_at_that_power_factor_microvolt_per_K": {"300 K": -164, "600 K": -169, "900 K": -170}, "gap_of_these_bands_eV": 1.21}, "ground_state": {"method": "r²SCAN", "program": "dft", "energy_above_hull_meV_per_atom": 0, "magnetic_order": "none"}, "notes_on_the_results": {"notes": ["The bands are r²SCAN's, corrected by a fit to HSE06's own levels at 38 k-points. Near the edges the fit misses a point that is left out of it by about 2 meV, on average.", "The bands have a gap of 1.21 eV, against a gap of 0.57 eV in r²SCAN with spin–orbit coupling.", "Within 0.3 eV of their bottom, the conduction bands have minima at the zone-boundary point k = (0, 0, 0.5) (one valley). Here k is in the reciprocal axes of the conventional cell. Valleys with a barrier of under 15 meV between them count as one. Where two bands cross, the interpolation can make the crossing look like a valley.", "The sums count the calculated bands' states within 1.2 eV of the band edges, with BoltzTraP2's limit on the Fermi function's argument (fd._FD_XMAX) set to 60. For the second set, our script finds the mean squared velocity at each energy in bins of 0.005 meV, on up to eight randomly shifted k-meshes.", "BoltzTraP2 interpolated the bands from 487 k-points that symmetry leaves distinct, and misses further points near the edges by about 1 meV. The crystal's lattice planes lie up to 8.6 Å apart, so each k-point near a band edge was put on a line of 12 across the zone, at right angles to those planes. As a check, the sums were repeated with lines of half as many, and with a Fourier series that is smoother from one line to the next, each time with other random shifts. That changes the given tables of Seebeck coefficients and conductivities by 3% or less, with a coefficient's size taken as at least 86 μV/K and at most 500. The values along an axis are null wherever it conducts under 2% as well as the best, since the fit's errors of a few meV can exceed the bands' own dispersion along it.", "The undoped values hang on the gap, and the coefficient above all on the assumption that electrons and holes have the same relaxation time. At 600 and 900 K they hold only for a perfect crystal, since a real one's defects can outnumber so few carriers. At 300 K so few carriers cross the gap that they aren't given.", "The values without an axis are for grains of all orientations side by side. In so low a symmetry the axes are the conductivity's principal ones, which are found anew at each doping and temperature. It can conduct under 5% as well along the third as it does at best, so the coefficient there is of little use, and a few carriers of the other sign can set it."]}, "run_times": {"this_property": ["r²SCAN+SOC single point with band energies, 7 runs (12 atoms, 72 k-points): from 33 s (bands at 30 k-points) to 79 s (bands at 78 k-points) on 16 vCPUs, summing to 5.8 min.", "Gaussian-process model of a hybrid's correction to the bands, 3 runs: 1 to 2 s each on 4 vCPUs (AMD EPYC), summing to 5 s.", "HSE06+SOC single point with band energies, 3 runs (12 atoms, 18 k-points, light settings): from 2.8 min (bands at 9 k-points) to 4.2 min (bands at 12 k-points) on 32 vCPUs (Intel Xeon), summing to 10 min.", "r²SCAN+SOC single point with band energies, 3 runs (12 atoms, 72 k-points): from 84 s (bands at 63 k-points) to 1.8 min (bands at 64 k-points) on 16 vCPUs (Intel Xeon), summing to 4.7 min.", "BoltzTraP2, band interpolation and Boltzmann transport, 3 runs (12 atoms, 7 bands): from 11 s (413 irreducible k-points) to 12 s (487 irreducible k-points) on 4 vCPUs (AMD EPYC), summing to 35 s.", "BoltzTraP2, band interpolation and search for valleys (12 atoms, 7 bands, 302 irreducible k-points): 4 s on 4 vCPUs (AMD EPYC).", "Together these used 8.4 vCPU-hours."]}}